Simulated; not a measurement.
{"formula": "Cr23C6", "space_group": "Fm-3m", "property": "vacancy", "of": {"defect": "Cr vacancy", "site": ["Cr", "4a", 0, 0, 0], "charge": 0}, "method": {"name": "r²SCAN supercell, relaxed in a fixed cell", "program": "dft", "known_error": "In 25 pure metals the vacancy's energy was 0.3 eV from the measured one on average and up to 1.1 eV off; no alloy or metallic compound was checked, and of magnetic compounds only two oxides, whose O vacancies were 0.3 and 0.9 eV too high."}, "notes": ["It is in a ferrimagnetic supercell of 116 atoms that repeats every 10.7 Å.", "An element's sites are numbered in the order in which the structure lists them.", "The remaining notes are on the crystal's structure and ground state.", "r²SCAN puts the magnetic metals Cr, Fe and Co too low in energy beside many of their compounds, so one that has been made can seem unstable, most of all where that element is among its competing phases.", "r²SCAN can give a metal moments that are too large, or that the real one lacks, and can choose the wrong order."], "caution": "Some of these results are doubtful; see the notes after them.", "structure": {"cell": {"a": 10.715}, "sites": [["Cr", "4a", 0, 0, 0], ["Cr", "8c", 0.25, 0.25, 0.25], ["Cr", "32f", 0.3824, 0.3824, 0.3824], ["Cr", "48h", 0, 0.17, 0.17], ["C", "24e", 0.2733, 0, 0]], "relaxed_in": "r²SCAN", "starting_structure": "a measured one from the Crystallography Open Database"}, "values": {"formation_energy_with_its_atom_put_in_its_element_eV": 0.12, "the_same_with_no_atom_moved_eV": 0.24, "element_as": "antiferromagnetic bcc Cr (space group Im-3m)", "change_of_net_moment_muB": -1.7}, "ground_state": {"method": "r²SCAN", "program": "dft", "energy_above_hull_meV_per_atom": 95, "magnetic_order": "ferrimagnetic", "kind_of_order_is_decided_in_this_method": false}, "notes_on_the_results": {"notes": ["Of the sites that DFT relaxed, the cheapest is Cr1.", "Relaxing moves the nearest atoms: 12 Cr by between 0.10 Å inwards and 0.02 Å outwards; 6 C by 0.01 Å inwards on average.", "A learned potential (PET-OMat) gave DFT its first guess, and found no other low minimum by pushing the atoms around this vacancy. Further sites were relaxed only with that potential, which puts Cr3, another Cr3, a third Cr3 and 19 more higher, though it can misrank them.", "The crystal lies above a mixture that has elemental Cr, so Cr's chemical potential in it may be above the element's, which would raise the energy by as much.", "The remaining notes are on the crystal's structure and ground state.", "The magnetic order is undecided, since most of the net moment is that of Cr spins, alone or in chains or layers, on which the other spins' couplings largely cancel, and no order was obtained that differs only in that these alternate.", "In its magnetic order, a distortion strains the crystal by up to 0.3% and shifts atoms by up to 0.07 Å, which is averaged out in the structure that is given."]}, "run_times": {"this_property": ["Choice of a supercell: 2 s on 16 vCPUs (AMD EPYC).", "The learned potential PET-OMat, relaxations of a supercell with a vacancy (115 atoms, 23 defect positions): 46 s on 16 vCPUs (AMD EPYC).", "r²SCAN relaxation in a fixed cell, 2 runs (18 k-points, spin-polarised, 5 steps): 11 min (116 atoms) and 13 min (115 atoms) on 16 vCPUs (AMD EPYC).", "r²SCAN single point, 3 runs (spin-polarised): from 75 s (29 atoms, 72 k-points) to 8.0 min (115 atoms, 18 k-points) on 16 vCPUs (AMD EPYC), summing to 16 min.", "r²SCAN single point (115 atoms, 150 k-points, spin-polarised): 85 min on 32 vCPUs (Intel Xeon).", "Together these used 56 vCPU-hours.", "Its runs, timed or not, include those on the perfect crystal, but not any shared ones behind its element's energy."]}}